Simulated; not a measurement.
{"formula": "PbTe", "space_group": "Fm-3m", "property": "relaxed structure and ground state", "method": {"name": "BEEF-vdW", "program": "VASP 6.6.1", "in_general": "The crystal is relaxed with density functional theory in VASP, a plane-wave PAW code, using BEEF-vdW, a nonlocal van der Waals functional that was trained on molecules, solids and surfaces, with spin. DFT starts from a learned potential's guess (PET-MAD or PET-OMat) where that lies near the starting structure, and from the starting structure too where the guess goes far. A few collinear magnetic orders are tried wherever a moment survives, and the relaxation keeps the starting symmetry unless such an order lowers it. All this is at 0 K, for perfectly ordered crystals, without zero-point energy, spin–orbit coupling or a Hubbard U. VASP gives the energies, forces and stresses, and our own optimiser moves the atoms and the cell, with the stress corrected for the finite cutoff.", "caveats": ["Spin–orbit coupling, which is left out, may narrow or close this gap. In our tests on 186 insulators with lead, pooled over methods from PBE and r²SCAN to hybrids and G₀W₀, it took 0.3 eV off the gap in the median, and up to 1.4."]}, "structure": {"cell": {"a": 6.64}, "sites": [["Pb", "4a", 0, 0, 0], ["Te", "4b", 0.5, 0.5, 0.5]], "relaxed_in": "BEEF-vdW", "starting_structure": "a measured one from the Crystallography Open Database", "before_relaxation": {"space_group": "Fm-3m", "cell": {"a": 6.454}, "sites": [["Pb", "4a", 0, 0, 0], ["Te", "4b", 0.5, 0.5, 0.5]]}}, "values": {"volume_Å3_per_atom": 36.59, "density_g_per_cm3": 7.6, "formation_energy_eV_per_atom": -0.421, "band_gap_eV": 0.95, "least_direct_gap_eV": 0.95, "magnetic_order": "none"}, "measured": ["Measured at 298 K: a = 6.454 Å (Noda et al., Acta Crystallographica C, 1987; COD 9011358). The relaxed volume is 8.9% larger."], "notes_on_the_results": {"notes": ["Relaxed PbTe: space group Fm-3m, 2 atoms in the primitive cell, 36.59 Å³ per atom, 7.60 g/cm³", "Neighbours: Pb has 6 Te at 3.32 Å [PbTe₆ octahedron]. Te has 6 Pb at 3.32 Å.", "Formation energy: −0.421 eV per atom, from fcc Pb (space group Fm-3m) and trigonal Te (space group P3_121).", "Magnetism: no moments survive from a start with parallel spins.", "Band gap (BEEF-vdW): 0.95 eV, direct, at L. Spin–orbit coupling, which is left out, may narrow or close this gap. In our tests on 186 insulators with lead, pooled over methods from PBE and r²SCAN to hybrids and G₀W₀, it took 0.3 eV off the gap in the median, and up to 1.4."]}, "run_times": {"this_calculation": ["VASP, BEEF-vdW single point (2 atoms, 4×4×4 k-mesh, spin-polarised, light settings): 21 s on 16 vCPUs (AMD EPYC).", "The learned potential PET-OMat, finite-difference Hessian to precondition DFT's relaxation, 2 runs (2 atoms): 7 to 8 s each on 4 vCPUs (AMD EPYC).", "VASP, BEEF-vdW relaxation, 2 runs (2 atoms, 3 steps): 32 s (5×5×5 k-mesh) and 45 s (7×7×7 k-mesh) on 16 vCPUs (AMD EPYC).", "VASP, BEEF-vdW single point with band energies (2 atoms, 5×5×5 k-mesh, bands at 61 k-points): 23 s on 16 vCPUs (AMD EPYC).", "Together these used 33 vCPU-minutes."]}}